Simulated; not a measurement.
{"formula": "SrSiAs2", "space_group": "C2/c", "property": "relaxed structure and formation energy", "method": {"name": "r²SCAN+rVV10", "program": "dft"}, "notes": ["A learned potential took the relaxation's first steps, and DFT finished it. No distortion of lower symmetry was looked for, except any that an order of spins or orbitals brings, so the crystal may be unstable against one.", "The hull is built from a list of measured and predicted phases of these elements, in the same method. Most of those were relaxed by a learned potential and then loosely by DFT, which in a few left the potential's cell as it was.", "A label such as Sr1 counts that element's sites, in the structure's order."], "caution": "Some of these results are doubtful; see the notes after them.", "values": {"formation_energy_eV_per_atom": -0.766, "energy_above_hull_meV_per_atom": 17, "cohesive_energy_eV_per_atom": 3.99, "band_gap_eV": 1.09, "gap_is_direct": false, "least_direct_gap_eV": 1.13, "density_g_per_cm3": 4.37, "volume_Å3_per_atom": 25.2, "magnetic_order": "none", "dimensions_of_bonding": 3, "is_polar": false, "nearest_neighbours_Å": {"Si–As": 2.33, "Sr–As": 3.07}, "neighbours": {"Sr1": "7 As at 3.07 to 3.45 Å", "Sr2": "7 As at 3.16 to 3.44 Å", "Si1 and Si2": "4 As at 2.33 to 2.37 Å [SiAs₄ tetrahedron, angles 102 to 117°]", "As1, As2 and As5": "2 Si at 2.33 to 2.37 Å (100 to 106° apart) and 4 Sr at 3.14 to 3.40 Å", "As3 and As4": "2 Si at 2.36 to 2.37 Å (105 to 107° apart) and 3 Sr at 3.07 to 3.45 Å"}, "shortest_distances_of_other_pairs_Å": {"Sr–Si": 3.55, "Si–Si": 3.62, "Sr–Sr": 3.79}, "lowest_mixture_of_other_formulas": [{"formula": "Sr3Si2As4", "space_group": "C2/c", "share_of_atoms": 0.75, "formation_energy_eV_per_atom": -1.009, "structure_is_from": "the Materials Project"}, {"formula": "SiAs2", "space_group": "Pbam", "share_of_atoms": 0.25, "formation_energy_eV_per_atom": -0.104, "structure_is_from": "the Materials Project"}], "energy_above_that_mixture_meV_per_atom": 17}, "structure": {"cell": {"a": 10.697, "b": 10.66, "c": 14.386, "beta": 100.5}, "sites": [["Sr", "8f", 0.0217, 0.174, 0.3927], ["Sr", "8f", 0.2064, 0.4505, 0.1181], ["Si", "8f", 0.1028, 0.1885, 0.659], ["Si", "8f", 0.1445, 0.4375, 0.8379], ["As", "4e", 0, 0.4192, 0.25], ["As", "4e", 0, 0.9435, 0.25], ["As", "8f", 0.0307, 0.3303, 0.9394], ["As", "8f", 0.1937, 0.049, 0.562], ["As", "8f", 0.2388, 0.1927, 0.2475]], "relaxed_in": "r²SCAN+rVV10", "before_relaxation": {"source": "a calculated one from the Alexandria database", "space_group": "C2/c", "cell": {"a": 10.859, "b": 10.796, "c": 14.508, "beta": 100.37}, "sites": [["Sr", "8f", 0.0184, 0.171, 0.394], ["Sr", "8f", 0.2064, 0.4515, 0.1198], ["Si", "8f", 0.1032, 0.1891, 0.6587], ["Si", "8f", 0.1431, 0.4382, 0.8376], ["As", "4e", 0, 0.4159, 0.25], ["As", "4e", 0, 0.9424, 0.25], ["As", "8f", 0.0234, 0.3375, 0.9393], ["As", "8f", 0.1906, 0.0445, 0.5624], ["As", "8f", 0.2386, 0.193, 0.2466]]}}, "notes_on_the_results": {"notes": ["Through its 7 As, Sr1 shares faces with 3 Sr, edges with 3 Sr and 3 Si, and corners with 2 Sr and 8 Si. Through its 7 As, Sr2 shares faces with 2 Sr, edges with 3 Sr and 5 Si, and corners with 6 Sr and 4 Si. Through its 4 As, each Si shares edges with 4 Sr, and corners with 6 Sr and 4 Si (Si–As–Si 100 to 107°).", "The formation energy is relative to fcc Sr (ferromagnetic in r²SCAN+rVV10, unlike the real metal; the moments lower that metal by about 8 meV per Sr atom), diamond Si and grey As.", "Another structure of this formula, one built by analogy with a form of MgSiAs₂, in space group I-42d, lies 9 meV per atom above the crystal.", "No moments survive from a start with parallel spins.", "The band gap is indirect, from a point near k = (0.19, 0.17, −0.11) to Γ. At their nearest, the two edges' k-points lie 0.15 Å⁻¹ apart. The least direct gap lies at Γ. Here k is in the reciprocal axes of the conventional cell.", "At its size, the gap in r²SCAN+rVV10 is typically 20 to 40% too narrow, by our tests, and can be under half the real one."], "on_the_method": {"known_error": "On compounds with a large volume per atom in our tests, it missed measured formation enthalpies by 0.06 eV per atom and volumes by 1.7% on average. Its competing phases and elements may have used any of our builds. Put on one zero, their energies agreed within 0.13 meV per atom in nine of ten, but about one magnetic run in fifty ended in another state."}}, "run_times": {"relaxation_and_ground_state": ["The learned potential PET-MAD, first guess at the structure, which DFT may not use (32 atoms): 17 s on 4 vCPUs (AMD EPYC).", "r²SCAN+rVV10 single point, 2 runs (32 atoms): 12 s (16 k-points, spin-polarised) and 14 s (50 k-points) on 16 vCPUs (AMD EPYC).", "r²SCAN+rVV10 relaxation (32 atoms, 16 k-points, 7 steps): 21 s on 16 vCPUs (AMD EPYC).", "r²SCAN+rVV10 single point with band energies, 2 runs (32 atoms, 16 k-points): 22 s (bands at 20 k-points) and 69 s (bands at 52 k-points) on 16 vCPUs.", "Together these used 38 vCPU-minutes."]}}